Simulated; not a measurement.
{"formula": "CrRh2Te4", "space_group": "C2/m", "property": "magnetic ground state among collinear orders", "method": {"name": "r²SCAN", "program": "dft", "known_error": "On metals of V to Ni other than oxides and halides in our tests, it told rightly whether a magnet has a net moment or is an antiferromagnet in 82 of 96, made strong magnets' net moments 14% too large on average, and gave moments to 13 of 22 that have no magnetic order."}, "notes": ["The moments are spins alone, and a site's is that within a sphere whose radius is about 0.4 of its atom's shortest bond.", "A label such as Te1 counts that element's sites, in the structure's order.", "The values with spin–orbit coupling rest on a further run, with no atom moved and the spins started along c. All the others leave it out.", "r²SCAN can give a metal moments that are too large, or that the real one lacks, and can choose the wrong order."], "caution": "Some of these results are doubtful; see the notes after them.", "structure": {"cell": {"a": 13.429, "b": 4.037, "c": 7.032, "beta": 120.97}, "sites": [["Cr", "2a", 0, 0, 0], ["Rh", "4i", 0.2529, 0, 0.2632], ["Te", "4i", 0.1334, 0, 0.4688], ["Te", "4i", 0.3666, 0, 0.0344]], "relaxed_in": "r²SCAN", "starting_structure": "a calculated one from the Materials Project"}, "values": {"magnetic_order": "antiferromagnetic", "kind_of_order_is_decided_in_this_method": true, "net_moment_μB_per_formula_unit": 0.0, "site_moments_μB": {"Cr": [3.55, -3.55], "Rh": [0.16, -0.16], "Te1": [0.03, -0.03], "Te2": [0.06, -0.06]}, "with_spin_orbit": {"sizes_of_spin_moments_μB": {"Cr": 3.55, "Rh": 0.16}}, "without_it_on_the_same_k_points": {"sizes_of_spin_moments_μB": {"Cr": 3.54, "Rh": 0.16}}, "list_of_orders": [{"order": "the ground state's order (spins opposed in none of the Cr–Cr pairs at 4.05 Å, all at 7.02 Å and none at 7.07 Å)", "energy_meV_per_magnetic_atom": -15.0}, {"order": "parallel spins", "energy_meV_per_magnetic_atom": 0}, {"order": "spins opposed in none of the Cr–Cr pairs at 4.05 Å, 2/3 at 7.02 Å and all at 7.07 Å", "energy_meV_per_magnetic_atom": 31}, {"order": "spins opposed in all of the Cr–Cr pairs at 4.05 Å, 1/3 at 7.02 Å and half at 7.07 Å", "energy_meV_per_magnetic_atom": 36}]}, "ground_state": {"method": "r²SCAN", "program": "dft", "energy_above_hull_meV_per_atom": 12}, "notes_on_the_results": {"notes": ["By their coarse meshes of k-points, the list's energies can be several meV off.", "Spins are parallel out to 4.04 Å, and opposed in all of the Cr–Cr pairs at 7.01 Å and in all at 7.03 Å.", "This is the lowest state found from six collinear starts. The list's distances and energies, per Cr, are from rougher runs with fewer k-points, on the structure relaxed from parallel spins. With the two compared states relaxed and with the full k-points, this state lies 18.4 meV per Cr below parallel spins. The list leaves out further states, from +43 up.", "By our own fit to the orders' energies, the couplings compete. So a non-collinear order, which this search leaves out, may be lower."]}}